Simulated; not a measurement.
{"material": "ZrO2, as a (011) film at -1% biaxial strain", "series": ["ZrO2, in a cell of 32 formula units, as a film at -1% strain: the film's plane changes", "Fluorite oxides, in a cell of 32 formula units, as a (011) film at -1% strain: the host changes", "ZrO2, in a cell of 32 formula units, as a (011) film: the strain changes"], "method": "Plane-wave PAW DFT in our DFT code, with static nuclei, in a neutral periodic cell of 32 formula units, Zr32O64. Structures were searched with the learned potential PET-MAD, which also proposed the steps, and relaxed on r²SCAN+rVV10's forces at the k-point (¼, ¼, ¼). Values in r²SCAN, PBEsol and LDA are each relaxed again in that functional, on its own lattice, and HSE06's are single points on the r²SCAN+rVV10 structures. Energies, gaps and charges are taken on four k-points that include Γ, after a search for lower electronic states, which also tries spin in the main method, and in the others if the gap is narrow. A gap is between the last filled and the first empty level there, a defect's included. The smooth cutoff is centred at 570 eV, or 510 eV in HSE06. The film is a bulk cell with no surfaces, whose plane is held at this strain from the same composition's stress-free polar phase (positive is tensile). It can stretch and shear out of that plane. The polar phase's long axis is a, its polar and spacer layers alternate along b, and its polar axis is c. Space groups are those of the pure oxides. The starting state was tested for a plateau by relaxing its atoms further, towards 0.001 eV/Å, and then its cell if they moved, and any fall of over 0.5 meV per formula unit was kept. The reversed states and any minimum on a route weren't tested so. Coordinations are Hoppe's effective ones, with their weighted bond lengths. Uniform reversal is a climbing elastic band on which the rows of anions along c are held in step, as is the ions' net shift along a and b. The atoms are otherwise free. A barrier is its top over the starting state. That top wasn't tested for a second unstable direction, so a lower way may lie beside it. The polarisation is half the charge that a reversal moves along c, by Berry phases. Those phases, and the images' and the reversed state's energies, are at (¼, ¼, ¼). The steepest slope is the field along c at which the band's own path would run downhill throughout. Nothing is relaxed in a field, so it only estimates the intrinsic coercive field. Real films switch by nuclei and moving walls, at lower fields. The free path holds no atoms, and its barrier depends on the cell's size. It was searched with PET-MAD, on which its way between the saddles rests. The other methods have only the saddle that is highest in the main one.", "known_errors": ["The checks against measurements give mean differences, for r²SCAN+rVV10 unless another method is named. Our marks were set beforehand. A value's is in brackets, and changes between compositions or stresses have to be within 50% of their size, with 80% going the right way.", "The polarisation by the tetragonal route, against spontaneous ones inferred from Y-doped HfO2 films: 12% off on 3 values (mark 20%). This met our marks.", "That polarisation, against √3 times the remanent one of (111) HfO2 films with Ce, Y or Zr: 2.1 times as large on 5 values (mark 20%); the changes are 46% off; 2 of 2 go the right way. This missed our marks. A remanent value counts only the part of a film that is polar and switches.", "The steepest slope of a uniform reversal's energy against its polarisation, on the route where it's least, against the coercive fields along c of (111) HfO2 films with Ce, Y or Zr: 7.7 times as large on 5 values (mark 50%). This missed our marks. Films switch by nuclei and moving walls.", "Barriers have no measured values. Other dopants weren't checked, nor the effects of vacancies or strain.", "VASP's r²SCAN+rVV10 differs by 4% on 22 barriers (of 74 meV per formula unit on average).", "In undoped crystals, on 24 barriers (of 106 meV per formula unit on average), the differences from the RPA are 5% for r²SCAN+rVV10, 7% for r²SCAN, 5% for PBEsol, 9% for LDA and 12% for HSE06.", "The free path is searched twice, the second time harder, and the lower sound one is kept. ", "Our DFT code warns that the Berry phases' mesh is coarse, but 2×2×4 k-points changed 15 polarisations by 0.3% at most.", "Another quasi-random arrangement of the dopants changed 48 uniform barriers by 11% on average, and 37 meV per formula unit at most."], "starting_state": {"r²SCAN+rVV10": {"a_b_c_A": [5.218, 5.063, 5.077], "angles_deg": [88.9, 90.0, 90.0], "volume_per_cation_site_A3": 33.52, "by_element": {"Zr": {"coordination": 6.8, "bond_A": 2.141, "bader_charge_e": 2.69}, "O": {"coordination": 3.4, "bond_A": 2.139, "bader_charge_e": -1.34}}, "mean_anion_shifts_from_fluorite_A": {"tetragonal_along_a": 0.351, "polar_along_c": 0.295, "antipolar_along_c": 0.285}, "mean_stress_in_the_plane_GPa": -3.8}, "gap_eV": {"r²SCAN+rVV10": 4.43, "HSE06": 5.55}}, "uniform_reversal": {"by the tetragonal structure": {"motion": "The threefold oxygens go back through their fluorite sites, and the same layers end polar.", "barrier_meV_per_formula_unit": {"r²SCAN+rVV10": 41.3, "r²SCAN": 39.3, "PBEsol": 40.0, "LDA": 37.1, "HSE06": 39.2}, "polarisation_uC_per_cm2": {"r²SCAN+rVV10": 55.9, "r²SCAN": 54.2, "PBEsol": 56.6, "LDA": 58.2}, "steepest_slope_as_a_field_there_and_back_MV_per_cm": {"r²SCAN+rVV10": [10.8, 10.7], "r²SCAN": [10.5, 10.2], "PBEsol": [10.7, 10.3], "LDA": [10.6, 10.5]}, "reversed_state's_energy_meV_per_formula_unit": {"r²SCAN+rVV10": 0.0, "r²SCAN": 0.0, "PBEsol": 0.0, "LDA": 0.0}, "r²SCAN+rVV10": {"tetragonal_minimum": "yes", "polarisation_normal_to_the_film_uC_per_cm2": 39.9, "anions'_mean_travel_against_the_cations_A": 0.59, "effective_charge_of_an_anion_over_that_travel_e": -1.98, "images": {"charge_switched_uC_per_cm2": [0.0, 7.3, 14.5, 22.3, 28.9, 41.7, 57.1, 71.4, 83.1, 90.1, 97.6, 104.7, 111.9], "energy_meV_per_formula_unit": [0.0, 7.4, 23.3, 37.4, 41.3, 31.5, 22.8, 31.6, 40.2, 36.0, 22.2, 7.0, 0.0], "largest_force_left_eV_per_A": 0.03}}, "top": {"r²SCAN+rVV10": {"a_b_c_A": [5.218, 5.079, 5.087], "angles_deg": [88.6, 90.0, 90.0], "volume_per_cation_site_A3": 33.69, "by_element": {"Zr": {"coordination": 6.4, "bond_A": 2.133, "bader_charge_e": 2.69}, "O": {"coordination": 3.2, "bond_A": 2.133, "bader_charge_e": -1.35}}, "mean_anion_shifts_from_fluorite_A": {"tetragonal_along_a": 0.299, "polar_along_c": 0.134, "antipolar_along_c": 0.096}, "mean_stress_in_the_plane_GPa": -3.1}, "gap_eV": {"r²SCAN+rVV10": 4.7, "HSE06": 5.84}}}, "with the layers changing roles": {"motion": "The spacer layers turn polar as the polar ones turn into spacers. Halfway is the Pbcn structure, or the tetragonal one where the antipolar shift vanishes.", "barrier_meV_per_formula_unit": {"r²SCAN+rVV10": 40.5, "r²SCAN": 39.1, "PBEsol": 39.5, "LDA": 36.9, "HSE06": 38.5}, "polarisation_uC_per_cm2": {"r²SCAN+rVV10": 55.9, "r²SCAN": 54.2, "PBEsol": 56.6, "LDA": 58.2}, "steepest_slope_as_a_field_there_and_back_MV_per_cm": {"r²SCAN+rVV10": [10.3, 10.3], "r²SCAN": [9.7, 9.7], "PBEsol": [10.0, 10.0], "LDA": [10.1, 10.1]}, "reversed_state's_energy_meV_per_formula_unit": {"r²SCAN+rVV10": 0.0, "r²SCAN": 0.0, "PBEsol": 0.0, "LDA": 0.0}, "antipolar_shift_near_halfway_A": {"r²SCAN+rVV10": 0.0, "r²SCAN": 0.0, "PBEsol": 0.0, "LDA": 0.0}, "r²SCAN+rVV10": {"polarisation_normal_to_the_film_uC_per_cm2": 39.9, "anions'_mean_travel_against_the_cations_A": 0.59, "effective_charge_of_an_anion_over_that_travel_e": -1.98, "images": {"charge_switched_uC_per_cm2": [0.0, 12.4, 28.6, 37.8, 46.3, 52.6, 56.1, 59.4, 66.3, 74.9, 83.3, 99.5, 111.9], "energy_meV_per_formula_unit": [0.0, 17.9, 40.6, 35.7, 26.7, 23.3, 22.8, 23.4, 27.5, 36.5, 40.6, 17.9, 0.0], "largest_force_left_eV_per_A": 0.03}}, "top": {"r²SCAN+rVV10": {"a_b_c_A": [5.218, 5.08, 5.087], "angles_deg": [88.6, 90.0, 90.0], "volume_per_cation_site_A3": 33.7, "by_element": {"Zr": {"coordination": 6.4, "bond_A": 2.134, "bader_charge_e": 2.69}, "O": {"coordination": 3.2, "bond_A": 2.133, "bader_charge_e": -1.35}}, "mean_anion_shifts_from_fluorite_A": {"tetragonal_along_a": 0.3, "polar_along_c": 0.136, "antipolar_along_c": 0.097}, "mean_stress_in_the_plane_GPa": -3.0}, "gap_eV": {"r²SCAN+rVV10": 4.7, "HSE06": 5.84}}}, "across the cation planes": {"motion": "The threefold oxygens go on through a plane of cations, by the Pbcm structure. That moves charge the opposite way to the other two routes.", "barrier_meV_per_formula_unit": {"r²SCAN+rVV10": 129.2, "r²SCAN": 141.6, "PBEsol": 135.4, "LDA": 132.8, "HSE06": 162.4}, "polarisation_uC_per_cm2": {"r²SCAN+rVV10": 65.4, "r²SCAN": 66.5, "PBEsol": 65.3, "LDA": 65.5}, "steepest_slope_as_a_field_there_and_back_MV_per_cm": {"r²SCAN+rVV10": [13.9, 13.9], "r²SCAN": [14.8, 14.8], "PBEsol": [14.7, 14.7], "LDA": [14.7, 14.7]}, "reversed_state's_energy_meV_per_formula_unit": {"r²SCAN+rVV10": 0.0, "r²SCAN": 0.0, "PBEsol": 0.0, "LDA": 0.0}, "r²SCAN+rVV10": {"polarisation_normal_to_the_film_uC_per_cm2": 46.6, "anions'_mean_travel_against_the_cations_A": 0.679, "effective_charge_of_an_anion_over_that_travel_e": -2.01, "images": {"charge_switched_uC_per_cm2": [0.0, 8.1, 18.9, 32.7, 48.5, 65.4, 82.3, 98.1, 111.9, 122.7, 130.8], "energy_meV_per_formula_unit": [0.0, 7.7, 33.2, 73.2, 112.4, 129.0, 112.4, 73.3, 33.3, 7.8, 0.0], "largest_force_left_eV_per_A": 0.04}}, "top": {"r²SCAN+rVV10": {"a_b_c_A": [5.218, 5.045, 4.985], "angles_deg": [90.1, 90.0, 90.0], "volume_per_cation_site_A3": 32.81, "by_element": {"Zr": {"coordination": 6.1, "bond_A": 2.12, "bader_charge_e": 2.68}, "O": {"coordination": 3.0, "bond_A": 2.106, "bader_charge_e": -1.34}}, "mean_anion_shifts_from_fluorite_A": {"tetragonal_along_a": 0.373, "polar_along_c": 0.623, "antipolar_along_c": 0.623}, "mean_stress_in_the_plane_GPa": -2.8}, "gap_eV": {"r²SCAN+rVV10": 4.55, "HSE06": 5.62}}}}, "easiest_uniform_route": {"r²SCAN+rVV10": "with the layers changing roles or by the tetragonal structure (within 2 meV)", "r²SCAN": "with the layers changing roles or by the tetragonal structure (within 2 meV)", "PBEsol": "with the layers changing roles or by the tetragonal structure (within 2 meV)", "LDA": "with the layers changing roles or by the tetragonal structure (within 2 meV)", "HSE06": "with the layers changing roles or by the tetragonal structure (within 2 meV)"}, "lowest_free_path_found": {"search": "PET-MAD relaxed 14 paths, towards 3 reversed states. The one that was kept, by its r²SCAN+rVV10 top, began as the route across the cation planes, taken by single rows of oxygen. It has 8 high summits in PET-MAD, of which r²SCAN+rVV10 refined 2.", "barrier_meV_per_formula_unit": {"r²SCAN+rVV10": 31.8, "r²SCAN": 32.5, "PBEsol": 29.6, "LDA": 32.6, "HSE06": 36.2}, "PET-MAD": {"deepest_well_on_the_way_under_both_polar_states_meV_per_formula_unit": 18}, "r²SCAN+rVV10": {"barrier_eV_per_cell": 1.02, "barrier_over_the_lowest_uniform_one": 0.79, "rows_of_oxygen_at_the_top": {"under a fifth of the way": 0, "on their way": 4, "over four fifths of the way": 4}}, "top": {"r²SCAN+rVV10": {"a_b_c_A": [5.218, 5.077, 5.123], "angles_deg": [88.2, 90.0, 90.0], "volume_per_cation_site_A3": 33.92, "by_element": {"Zr": {"coordination": 6.7, "bond_A": 2.144, "bader_charge_e": 2.69}, "O": {"coordination": 3.4, "bond_A": 2.14, "bader_charge_e": -1.34}}, "mean_anion_shifts_from_fluorite_A": {"tetragonal_along_a": 0.3, "polar_along_c": 0.857, "antipolar_along_c": 0.861}, "mean_stress_in_the_plane_GPa": 0.3}, "gap_eV": {"r²SCAN+rVV10": 4.49, "HSE06": 5.61}}}, "changes": {"from": "ZrO2, as a (011) film at 0% biaxial strain", "the barrier to uniform reversal by the tetragonal structure, in meV per formula unit": {"r²SCAN+rVV10": -2.1, "r²SCAN": -2.4, "PBEsol": -3.2, "LDA": -4.7, "HSE06": -2.9, "methods_agree_on_the_sign": "yes"}, "the barrier to uniform reversal with the layers changing roles, in meV per formula unit": {"r²SCAN+rVV10": -2.9, "r²SCAN": -2.6, "PBEsol": -3.7, "LDA": -4.9, "HSE06": -3.7, "methods_agree_on_the_sign": "yes"}, "the barrier to uniform reversal across the cation planes, in meV per formula unit": {"r²SCAN+rVV10": -3.1, "r²SCAN": -3.1, "PBEsol": -2.4, "LDA": -3.0, "HSE06": -2.9, "methods_agree_on_the_sign": "yes"}, "the barrier on the lowest free path found, in meV per formula unit": {"r²SCAN+rVV10": -11.4, "r²SCAN": -9.1, "PBEsol": -13.5, "LDA": -9.1, "HSE06": -5.8, "methods_agree_on_the_sign": "yes", "note": "The two paths lead to different reversed states, by different routes, which the methods can rank differently."}, "the polarisation that reverses by the tetragonal structure, in μC/cm²": {"r²SCAN+rVV10": 2.2, "r²SCAN": 2.5, "PBEsol": 2.1, "LDA": 1.8, "methods_agree_on_the_sign": "yes"}, "the polarisation that reverses across the cation planes, in μC/cm²": {"r²SCAN+rVV10": -1.1, "r²SCAN": -1.3, "PBEsol": -0.9, "LDA": -0.6, "methods_agree_on_the_sign": "yes"}}, "r²SCAN+rVV10_structure_at_the_top_with_the_layers_changing_roles": {"cell_A": [[10.436, 0.0, 0.0], [-0.002, 10.159, 0.11], [-0.002, 0.139, 10.174]], "fractional_positions": {"Zr": "0.0059 0.0036 0.0106; 0.0059 0.0036 0.5106; 0.9923 0.2470 0.2604; 0.9923 0.2470 0.7604; 0.0059 0.5036 0.0106; 0.0059 0.5036 0.5106; 0.9923 0.7470 0.2604; 0.9923 0.7470 0.7604; 0.2440 0.0035 0.2606; 0.2440 0.0035 0.7606; 0.2577 0.2470 0.0103; 0.2577 0.2470 0.5103; 0.2440 0.5035 0.2606; 0.2440 0.5035 0.7606; 0.2577 0.7470 0.0103; 0.2577 0.7470 0.5103; 0.5059 0.0036 0.0106; 0.5059 0.0036 0.5106; 0.4923 0.2470 0.2604; 0.4923 0.2470 0.7604; 0.5059 0.5036 0.0106; 0.5059 0.5036 0.5106; 0.4923 0.7470 0.2604; 0.4923 0.7470 0.7604; 0.7440 0.0035 0.2606; 0.7440 0.0035 0.7606; 0.7577 0.2470 0.0103; 0.7577 0.2470 0.5103; 0.7440 0.5035 0.2606; 0.7440 0.5035 0.7606; 0.7577 0.7470 0.0103; 0.7577 0.7470 0.5103", "O": "0.1450 0.1343 0.1390; 0.1051 0.1342 0.3890; 0.1450 0.1343 0.6390; 0.1051 0.1342 0.8890; 0.0884 0.3903 0.1589; 0.1615 0.3903 0.4089; 0.0884 0.3903 0.6589; 0.1615 0.3903 0.9089; 0.1450 0.6343 0.1390; 0.1051 0.6342 0.3890; 0.1450 0.6343 0.6390; 0.1051 0.6342 0.8890; 0.0884 0.8903 0.1589; 0.1615 0.8903 0.4089; 0.0884 0.8903 0.6589; 0.1615 0.8903 0.9089; 0.3959 0.1168 0.1396; 0.3541 0.1168 0.3896; 0.3959 0.1168 0.6396; 0.3541 0.1168 0.8896; 0.3374 0.3612 0.1578; 0.4125 0.3611 0.4077; 0.3374 0.3612 0.6578; 0.4125 0.3611 0.9077; 0.3959 0.6168 0.1396; 0.3541 0.6168 0.3896; 0.3959 0.6168 0.6396; 0.3541 0.6168 0.8896; 0.3374 0.8612 0.1578; 0.4125 0.8611 0.4077; 0.3374 0.8612 0.6578; 0.4125 0.8611 0.9077; 0.6450 0.1343 0.1390; 0.6051 0.1342 0.3890; 0.6450 0.1343 0.6390; 0.6051 0.1342 0.8890; 0.5884 0.3903 0.1589; 0.6615 0.3903 0.4089; 0.5884 0.3903 0.6589; 0.6615 0.3903 0.9089; 0.6450 0.6343 0.1390; 0.6051 0.6342 0.3890; 0.6450 0.6343 0.6390; 0.6051 0.6342 0.8890; 0.5884 0.8903 0.1589; 0.6615 0.8903 0.4089; 0.5884 0.8903 0.6589; 0.6615 0.8903 0.9089; 0.8959 0.1168 0.1396; 0.8541 0.1168 0.3896; 0.8959 0.1168 0.6396; 0.8541 0.1168 0.8896; 0.8374 0.3612 0.1578; 0.9125 0.3611 0.4077; 0.8374 0.3612 0.6578; 0.9125 0.3611 0.9077; 0.8959 0.6168 0.1396; 0.8541 0.6168 0.3896; 0.8959 0.6168 0.6396; 0.8541 0.6168 0.8896; 0.8374 0.8612 0.1578; 0.9125 0.8611 0.4077; 0.8374 0.8612 0.6578; 0.9125 0.8611 0.9077"}}, "run_times": ["tighter r²SCAN+rVV10 relaxations of the phases in our DFT code, 6 runs (96 atoms): 40 to 63 s each on 8 vCPUs (AMD EPYC, AMD EPYC 9755).", "one route's r²SCAN+rVV10 relaxations and elastic bands in our DFT code, with starts and steps from PET-MAD, 3 runs (96 atoms): 530 to 748 s each on 8 vCPUs (AMD EPYC 9755).", "a search for paths with PET-MAD, and its r²SCAN+rVV10 saddles in our DFT code, 2 runs (96 atoms): 683 to 1,491 s each on 16 vCPUs (AMD EPYC 9755, Intel Xeon 6975P-C).", "r²SCAN+rVV10 single points in our DFT code, with a search for lower electronic states and Bader charges (96 atoms): 1,531 s on 8 vCPUs (AMD EPYC 9755).", "the phases, bands and saddle relaxed again in r²SCAN, in our DFT code, with steps from PET-MAD (96 atoms): 1,245 s on 8 vCPUs (AMD EPYC 9755).", "tighter r²SCAN relaxations of the phases in our DFT code (96 atoms): 233 s on 8 vCPUs (AMD EPYC 9755).", "r²SCAN single points in our DFT code, with a search for lower electronic states (96 atoms): 586 s on 8 vCPUs (AMD EPYC 9755).", "the phases, bands and saddle relaxed again in PBEsol, in our DFT code, with steps from PET-MAD (96 atoms): 1,084 s on 8 vCPUs (AMD EPYC 9755).", "tighter PBEsol relaxations of the phases in our DFT code (96 atoms): 128 s on 8 vCPUs (AMD EPYC 9755).", "PBEsol single points in our DFT code, with a search for lower electronic states (96 atoms): 143 s on 8 vCPUs (AMD EPYC 9755).", "the phases, bands and saddle relaxed again in LDA, in our DFT code, with steps from PET-MAD (96 atoms): 1,319 s on 8 vCPUs (AMD EPYC 9755).", "tighter LDA relaxations of the phases in our DFT code (96 atoms): 130 s on 8 vCPUs (AMD EPYC 9755).", "LDA single points in our DFT code, with a search for lower electronic states (96 atoms): 137 s on 8 vCPUs (AMD EPYC 9755).", "HSE06 single points in our DFT code, with a search for lower electronic states (96 atoms): 54 s on one H100.", "r²SCAN+rVV10 single points in our DFT code, with a search for lower electronic states and Berry phases (96 atoms): 1,708 s on 8 vCPUs (AMD EPYC 9755).", "r²SCAN single points in our DFT code, with a search for lower electronic states and Berry phases (96 atoms): 1,552 s on 8 vCPUs (AMD EPYC 9755).", "PBEsol single points in our DFT code, with a search for lower electronic states and Berry phases (96 atoms): 431 s on 8 vCPUs (AMD EPYC 9755).", "LDA single points in our DFT code, with a search for lower electronic states and Berry phases (96 atoms): 329 s on 8 vCPUs (AMD EPYC 9755)."]}